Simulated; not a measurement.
{"formula": "Nb2Co3Si", "space_group": "P6_3/mmc", "property": "orbital make-up of the electronic states", "method": {"name": "r²SCAN, with Löwdin's projections of the states", "program": "our DFT code", "known_error": "In our tests on 61 crystals, our DFT code and VASP agreed within 0.05 eV on a centre and 1 point on a share nine times in ten, but another choice of orbitals often changes a share by 10 to 60% of itself, and typically moves a centre by 0.1 eV, or by 0.3 for an early metal's d and 0.7 for a metal's p."}, "notes": ["Our DFT code projects the states on free atoms' orbitals, made orthogonal by Löwdin's method, and our own script averages over energy, so counts and shares are approximate.", "A shell's centre is the mean energy of the middle 80% of its filled states, over all its element's atoms, and its marks are the means around their 10% and 90% points. Its count includes its share of the bonds, so a formally empty shell has one too.", "Energies are from the Fermi level, and states are counted down to −12 eV, or −17 for Nb 4d and Si 3p. A shell may have gaps between its marks, so its centre is a mean and needn't be a level. Weight in a distant band can pull a mark far out, and the centre too.", "Densities of states are of both spins, and are converged to about 5%, except beside narrow peaks and in dips. Those at the Fermi level are averaged over about 0.1 eV, so beside a steep edge they take in its tail.", "The rest of the states lies in shells that aren't named, such as most elements' outer s, or in no orbital, as between the atoms. Most metals' empty p shells aren't projected on, so their neighbours' counts and shares take in part of that weight.", "The remaining notes are on the crystal's structure and ground state.", "r²SCAN puts the magnetic metals Cr, Fe and Co too low in energy beside many of their compounds, so one that has been made can seem unstable, most of all where that element is among its competing phases."], "caution": "The crystal's structure or ground state is in some doubt; see the notes after the results.", "structure": {"cell": {"a": 4.823, "c": 7.507}, "sites": [["Nb", "4f", "1/3", "2/3", 0.0602], ["Co", "6h", 0.8305, 0.661, 0.25], ["Si", "2a", 0, 0, 0]], "relaxed_in": "r²SCAN", "starting_structure": "a calculated one from the Materials Project"}, "values": {"filled_shells": {"Nb 4d": {"electrons_per_atom": 4.3, "centre_eV": -2.68, "lower_mark_eV": -5.4, "upper_mark_eV": -0.5}, "Co 3d": {"electrons_per_atom": 7.9, "centre_eV": -2.12, "lower_mark_eV": -4.0, "upper_mark_eV": -0.5}, "Si 3p": {"electrons_per_atom": 3.0, "centre_eV": -4.32, "lower_mark_eV": -6.4, "upper_mark_eV": -1.3}}, "states_at_the_fermi_level_per_eV_per_atom": 0.97, "mean_states_per_eV_per_atom_in_ranges_from_the_fermi_level": {"−1.5 to 0 eV": 1.19, "−0.3 to 0 eV": 1.04, "0 to 0.3 eV": 0.95, "0 to 1.5 eV": 0.84}, "shares_at_the_fermi_level_percent": {"Co 3d": 48, "Nb 4d": 40, "Si 3p": 3, "the rest": 9}, "states_at_the_fermi_level_per_eV_per_atom_of_its_element": {"Nb 4d": 1.16, "Co 3d": 0.94, "Si 3p": 0.19}}, "ground_state": {"method": "r²SCAN", "program": "our DFT code", "energy_above_hull_meV_per_atom": 32, "magnetic_order": "antiferromagnetic", "kind_of_order_is_decided_in_this_method": false}, "notes_on_the_results": {"notes": ["Within 1.5 eV of the Fermi level the density of states, per eV and atom and averaged over about 0.1 eV, is highest (1.84) at −0.75 eV. It stays above half of that from −1.13 to +0.08 eV. Within 1.5 eV of the Fermi level it is lowest (0.45) at +1.35 eV.", "The remaining notes are on the crystal's structure and ground state.", "The magnetic order is undecided, since the lowest states are too close to rank with confidence. DFT often gives a metal weak moments that the real one lacks, so this one's may not be real."]}, "run_times": {"this_property": ["Our DFT code, r²SCAN single point with density of states (24 atoms, 200 k-points, 1,008-point k-mesh for the density of states, spin-polarised): 1.9 min on 16 vCPUs (AMD EPYC)."]}}